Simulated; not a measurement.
{"formula": "Ag3F8", "space_group": "P2_1/c", "property": "surface energy and band edges", "of": {"face": "(0 1 0)", "termination": "F, with Ag at 0.36 Å and F at 0.56 Å beneath it as cut"}, "method": {"name": "r²SCAN on a slab, with HSE06 for the band edges that are marked so", "program": "dft", "known_error": "Magnets with a gap are untested, and on ten faces of other crystals ionisation energies were on average 0.8 eV too low in r²SCAN and 0.4 eV off in HSE06, and up to 1.7 and 1.1 too low."}, "notes": ["The slab was started in the crystal's magnetic order, and no other was tried at the face.", "The band edges are the crystal's own, and leave out the face's states in the gap.", "The moments are sizes, for each element's outermost atoms, however deep those lie. Each is within a sphere whose radius is about 0.4 of its atom's shortest bond, so a change in that bond at the face changes the value by that alone.", "The cut breaks 14.9 Ag–F (1.92 Å) bonds per nm², for the two new faces together.", "The slab's atoms weren't shaken in DFT, so any distortion that orders the orbitals at the face may have been missed. In our tests with a U on six faces whose ions have a choice of orbitals, shaking lowered two surface energies, by 12 and 23%.", "The slab is bare and stoichiometric. A learned potential (PET-OMat) chose its cut and starting positions, from which r²SCAN relaxed it, with its middle held. A reconstruction may have been missed.", "The remaining notes are on the crystal's structure and ground state.", "r²SCAN can choose the wrong magnetic order, or give one to a crystal that really has none."], "caution": "Some of these results are doubtful; see the notes after them.", "values": {"surface_energy_J_per_m2": 0.39, "ionisation_energy_eV": 9.61, "electron_affinity_eV": 8.78, "ionisation_energy_hse06_eV": 11.05, "electron_affinity_hse06_eV": 8.56, "gap_at_face_eV": 0.72, "filled_surface_states_above_valence_top_eV": 0.12, "tensile_surface_stress_averaged_over_directions_N_per_m": -0.3, "outer_atoms_move_out_from_slab_middle_A": {"F": 0.57}, "moment_within_spheres_of_topmost_atoms_μB": {"Ag": 0.0}, "their_moment_within_spheres_in_the_crystal_μB": {"Ag": 0.0}}, "structure": {"cell": {"a": 4.952, "b": 11.155, "c": 6.961, "beta": 128.99}, "sites": [["Ag", "2a", 0, 0, 0], ["Ag", "4e", 0.2506, 0.1855, 0.5218], ["F", "4e", 0.0522, 0.7183, 0.7695], ["F", "4e", 0.0894, 0.0347, 0.3373], ["F", "4e", 0.4173, 0.1679, 0.208], ["F", "4e", 0.4621, 0.5928, 0.6711]], "relaxed_in": "r²SCAN", "starting_structure": "a measured one from the Crystallography Open Database", "slab": {"atoms": 132, "thickness_A": 33.5, "surface_cell": {"a": 4.95, "b": 10.88, "gamma": 84.0}}}, "ground_state": {"method": "r²SCAN", "program": "dft", "energy_above_hull_meV_per_atom": 0, "magnetic_order": "antiferromagnetic", "kind_of_order_is_decided_in_this_method": false}, "notes_on_the_results": {"notes": ["Relaxing forms new Ag–F bonds of 1.87 Å in place of severed ones.", "It moves Ag atoms by up to 1.2 Å, so the values are of a face that has rearranged, and may no longer end as it was cut.", "The remaining notes are on the crystal's structure and ground state.", "The magnetic order is undecided, since the lowest states are too close to rank with confidence.", "The gap depends on the order: in r²SCAN and on the same k-points, another state, with a net moment of 1.0 μB per formula unit, has a gap that is 0.11 eV narrower.", "Without a U, the gap in r²SCAN of a compound with moments on an open d shell can be several times too narrow."]}, "run_times": {"this_property": ["The learned potential PET-OMat, first guess at the structure, which DFT may not use (44 atoms): 13 s on 4 vCPUs (AMD EPYC).", "The learned potential PET-OMat, screening and relaxations of candidate slabs, 5 runs: from 10 s (at most 96 atoms) to 14 min (at most 194 atoms, 10 faces) on 16 vCPUs, summing to 23 min.", "r²SCAN relaxation in a fixed cell, 5 runs (spin-polarised, cell with vacuum): from 5.8 min (88 atoms, 15 k-points, 8 steps) to 25 min (132 atoms, 15 k-points, 17 steps) on 16 vCPUs (AMD EPYC), summing to 54 min.", "r²SCAN relaxation in a fixed cell, 3 runs (220 atoms, 6 k-points, spin-polarised, cell with vacuum): from 7.4 min (5 steps) to 11 min (9 steps) on 32 vCPUs (AMD EPYC), summing to 28 min.", "r²SCAN single point, 11 runs (spin-polarised): from 43 s (44 atoms, 63 k-points) to 15 min (220 atoms, 9 k-points, cell with vacuum) on 16 vCPUs (AMD EPYC), summing to 49 min.", "r²SCAN single point (220 atoms, 9 k-points, spin-polarised, cell with vacuum): 6.9 min on 32 vCPUs (AMD EPYC).", "r²SCAN single point with band energies (220 atoms, 9 k-points, bands at 14 k-points, spin-polarised, cell with vacuum): 16 min on 32 vCPUs (AMD EPYC).", "r²SCAN single point with band energies, 5 runs (spin-polarised): from 17 s (44 atoms, 12 k-points, bands at 1 k-point) to 24 min (220 atoms, 9 k-points, bands at 14 k-points, cell with vacuum) on 16 vCPUs (AMD EPYC), summing to 54 min.", "HSE06 single point with band energies (44 atoms, 12 k-points, bands at 3 k-points, spin-polarised): 2.2 min on 32 vCPUs (AMD EPYC).", "HSE06 single point (88 atoms, 8 k-points, spin-polarised, cell with vacuum): 23 min on 16 vCPUs (AMD EPYC).", "Together these used 83 vCPU-hours.", "These runs were for 4 cuts of its faces together."]}}